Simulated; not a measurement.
{"formula": "SrLaCuS3", "space_group": "Cmcm", "property": "relaxed structure and formation energy", "method": {"name": "r²SCAN", "program": "dft", "known_error": "On compounds other than oxides and halides in our tests, it missed measured formation enthalpies by 0.06 eV per atom and volumes by 1.6% on average. Its competing phases and elements may have used any of our builds. Put on one zero, their energies agreed within 0.13 meV per atom in nine of ten, but about one magnetic run in fifty ended in another state."}, "notes": ["A learned potential took the relaxation's first steps, and DFT finished it. No distortion of lower symmetry was looked for, except any that an order of spins or orbitals brings, so the crystal may be unstable against one.", "The hull is built from a list of measured and predicted phases of these elements, in the same method. Most of those were relaxed by a learned potential and then loosely by DFT, which in a few left the potential's cell as it was.", "In our tests the cohesive energies of 22 transition metals missed by 0.4 eV per atom on average, and a compound carries its elements' errors in proportion.", "A label such as S1 counts that element's sites, in the structure's order.", "r²SCAN puts Cu's and Ag's filled d levels too high, so such a compound's gap is typically 0.6 to 1.1 eV too narrow, and can close."], "values": {"formation_energy_eV_per_atom": -1.947, "energy_above_hull_meV_per_atom": 33, "cohesive_energy_eV_per_atom": 5.03, "band_gap_eV": 1.69, "gap_is_direct": false, "least_direct_gap_eV": 1.82, "density_g_per_cm3": 4.49, "volume_Å3_per_atom": 23.81, "magnetic_order": "none", "dimensions_of_bonding": 3, "is_polar": false, "nearest_neighbours_Å": {"Cu–S": 2.33, "La–S": 2.87, "Sr–S": 3.03}, "neighbours": {"Sr": "8 S (2 at 3.03, 4 at 3.08 and 2 at 3.89 Å) and 3 Cu (2 at 3.53 and 1 at 3.59 Å) [1 more S at 4.24 Å]", "La": "6 S (4 at 2.87 and 2 at 2.89 Å) and 4 Cu at 3.41 Å [LaS₆ octahedron, angles 85 to 95°]", "Cu": "4 S (2 at 2.33 and 2 at 2.43 Å) and 4 La at 3.41 Å [CuS₄ tetrahedron, angles 102 to 113°]", "S1": "2 Cu at 2.43 Å (113° apart), 2 La at 2.89 Å and 2 Sr at 3.03 Å", "S2": "1 Cu at 2.33 Å, 2 La at 2.87 Å and 3 Sr (2 at 3.08 and 1 at 3.89 Å)"}, "lowest_mixture_of_other_formulas": [{"formula": "LaCuS2", "space_group": "Pnma", "share_of_atoms": 0.667, "formation_energy_eV_per_atom": -1.706, "structure_is_from": "our own calculations"}, {"formula": "SrS", "space_group": "Fm-3m", "share_of_atoms": 0.333, "formation_energy_eV_per_atom": -2.464, "structure_is_from": "the Materials Project"}], "energy_above_that_mixture_meV_per_atom": 11}, "measured": ["Measured on SrLaCuS3 (alloy, Pnma): band gap 1.86 eV (diffuse reflectance)."], "structure": {"cell": {"a": 4.055, "b": 12.969, "c": 10.869}, "sites": [["Sr", "4c", 0, 0.2509, 0.25], ["La", "4a", 0, 0, 0], ["Cu", "4c", 0, 0.5278, 0.25], ["S", "4c", 0, 0.9242, 0.25], ["S", "8f", 0, 0.3598, 0.5833]], "relaxed_in": "r²SCAN", "before_relaxation": {"source": "a calculated one from the Open Quantum Materials Database", "space_group": "Cmcm", "cell": {"a": 4.052, "b": 13, "c": 10.853}, "sites": [["Sr", "4c", 0, 0.2501, 0.25], ["La", "4a", 0, 0, 0], ["Cu", "4c", 0, 0.5266, 0.25], ["S", "4c", 0, 0.9231, 0.25], ["S", "8f", 0, 0.3603, 0.5826]]}}, "notes_on_the_results": {"notes": ["Through its 8 S, Sr shares faces with 2 Sr, edges with 4 Sr, 6 La and 3 Cu, and corners with 4 La and 4 Cu. Through its 6 S, La shares edges with 6 Sr, 2 La and 4 Cu, and corners with 4 Sr and 2 La (La–S–La 140°). Through its 4 S, Cu shares edges with 3 Sr and 4 La, and corners with 4 Sr and 2 Cu (Cu–S–Cu 113°).", "The formation energy is relative to fcc Sr (ferromagnetic in r²SCAN, unlike the real metal; the moments lower that metal by about 8 meV per Sr atom), double hcp La, fcc Cu and orthorhombic S₈.", "The crystal lies 33 meV per atom above another structure of this formula, one from the Materials Project in space group Pnma. That structure has a formation energy of −1.980 eV per atom and 22.4 Å³ per atom, and is listed with 24 atoms in its primitive cell. On its own mesh of k-points, that structure's gap is 1.4 eV in r²SCAN.", "The relaxed crystal is itself among the listed phases, one built by analogy with a form of SrLuCuS₃.", "No moments survive from a start with parallel spins.", "The band gap is indirect, from Γ to the zone-boundary point k = (0, 1, 0). The least direct gap lies at the zone-boundary point k = (0, 1, 0). Here k is in the reciprocal axes of the conventional cell."]}, "run_times": {"relaxation_and_ground_state": ["The learned potential PET-MAD, first guess at the structure, which DFT may not use (12 atoms): 12 s on 4 vCPUs (AMD EPYC).", "r²SCAN single point, 2 runs (12 atoms): 16 s (48 k-points, spin-polarised) and 20 s (162 k-points) on 4 vCPUs (AMD EPYC).", "r²SCAN relaxation (12 atoms, 48 k-points, 4 steps): 15 s on 4 vCPUs (AMD EPYC).", "r²SCAN single point with band energies, 2 runs (12 atoms, 48 k-points): 11 s (bands at 8 k-points) and 18 s (bands at 51 k-points) on 4 vCPUs (AMD EPYC).", "Together these used 6.1 vCPU-minutes."]}}